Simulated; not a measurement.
{"formula": "La8IrSe4S3", "space_group": "R-3m", "property": "electric field gradients and quadrupole couplings", "method": {"name": "r²SCAN+rVV10", "program": "dft", "known_error": "These runs use's own PAW data, which differ from the ground state's."}, "notes": ["The gradients are for atoms at rest. Vzz is the tensor's principal value of largest size. A coupling is the size of eQVzz/h, for the isotope's tabulated quadrupole moment Q (Stone, IAEA, INDC(NDS)-0833, 2021). A site's number counts its element's sites in the structure's order.", "Spin–orbit coupling is left out, which can move the gradients at and beside Ir. In our tests it moved some heavy elements' by next to nothing, and Bi's in Bi₂Se₃ by over half."], "caution": "Some of these results are doubtful; see the notes after them.", "structure": {"cell": {"a": 8.461, "c": 20.969}, "sites": [["La", "6c", 0, 0, 0.2546], ["La", "18h", 0.1632, 0.8368, 0.0776], ["Ir", "3a", 0, 0, 0], ["Se", "3b", 0, 0, 0.5], ["Se", "9d", 0.5, 0, 0.5], ["S", "9e", 0.5, 0, 0]], "relaxed_in": "r²SCAN+rVV10", "starting_structure": "a calculated one from the Alexandria database"}, "values": {"sites": {"La1": {"Vzz_1e21_V_per_m2": 0.01}, "La2": {"Vzz_1e21_V_per_m2": -1.75, "asymmetry": 0.01, "isotope": "139La", "quadrupole_coupling_size_MHz": 8.74, "highest_NQR_line_MHz": 1.87}, "Ir": {"Vzz_1e21_V_per_m2": 4.33, "asymmetry": 0.0, "Vzz_axis": "along c", "isotope": "191Ir", "quadrupole_coupling_size_MHz": 85.3, "highest_NQR_line_MHz": 42.7}, "Se1": {"Vzz_1e21_V_per_m2": 1.32, "asymmetry": 0.0}, "Se2": {"Vzz_1e21_V_per_m2": 2.24, "asymmetry": 0.95}, "S": {"Vzz_1e21_V_per_m2": -1.18, "asymmetry": 0.49, "isotope": "33S", "quadrupole_coupling_size_MHz": 1.97, "highest_NQR_line_MHz": 1.03}}}, "ground_state": {"method": "r²SCAN+rVV10", "program": "dft", "energy_above_hull_meV_per_atom": 0, "magnetic_order": "none"}, "notes_on_the_results": {"notes": ["At Ir, a coarser mesh of k-points changes the gradient by 8%.", "By Löwdin's projections in the DFT code, Ir's d orbitals hold 8.07 electrons, and dxy + dx²−y² − (dxz + dyz)/2 − dz² is −0.02, with z along the axis of Vzz. These counts move charge from anions to cations, so they compare only between sites with like neighbours, and to about 0.03 electron. A positive imbalance makes Vzz more positive, but uneven p orbitals, which aren't counted, often outweigh it.", "The gradient at Ir is less sure than the known error says.", "At La1, La2, Se1, Se2 and S, a coarser mesh of k-points may change the gradient by up to a quarter, or by 0.04 × 10²¹ V/m² where it is small.", "At La1 the asymmetry comes out as 0.00, and 139La's coupling and highest NQR line as 0.056 and 0.012 MHz. Only Vzz is given as a value, and it shows only that the gradient is near zero, since in a metal so small a one may be mostly the k-mesh's noise.", "Where the asymmetry is near 1, Vzz's sign and axis say little."]}, "run_times": {"this_property": ["r²SCAN+rVV10 single point with electric field gradients (16 atoms, 432 k-points): 2.2 min on 4 vCPUs (Intel Xeon).", "r²SCAN+rVV10 single point with electric field gradients on a coarser k-mesh as a check (16 atoms, 6×6×6 k-mesh): 49 s on 4 vCPUs (Intel Xeon).", "r²SCAN+rVV10 single point (16 atoms, 8×8×8 k-mesh): 36 s on 16 vCPUs (AMD EPYC).", "Together these used 22 vCPU-minutes."]}}